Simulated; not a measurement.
{"formula": "BiMnInO6", "space_group": "P-31c", "property": "relaxed structure and formation energy", "method": {"name": "r²SCAN+U (U = 1.7 eV on Mn)", "program": "dft", "known_error": "On oxides and halides with a U in our tests, it missed measured formation enthalpies by 0.03 eV per atom and volumes by 1% on average. Its competing phases and elements may have used any of our builds. Put on one zero, their energies agreed within 0.13 meV per atom in nine of ten, but about one magnetic run in fifty ended in another state."}, "notes": ["A learned potential took the relaxation's first steps, and DFT finished it. No distortion of lower symmetry was looked for, except any that an order of spins or orbitals brings, so the crystal may be unstable against one.", "The values with spin–orbit coupling rest on a further run, with no atom moved and the spins started along c. All the others leave it out. In our tests on four compounds of Pb, formation energies lay 0.12 eV per atom below measured enthalpies on average without the coupling, and 0.03 below with it.", "The hull is built from a list of measured and predicted phases of these elements, in the same method. Most of those were relaxed by a learned potential and then loosely by DFT, which in a few left the potential's cell as it was.", "The energies of the metals with a U, and of O₂, F₂ and Cl₂, each have a shift that is fitted to measured formation enthalpies.", "Through its 6 O, Bi shares edges with 3 Mn, and corners with 6 In. Through its 6 O, Mn shares edges with 3 Bi, and corners with 6 In. Through its 6 O, In shares corners with 6 Bi and 6 Mn.", "Our list of phases has no other structure of this formula, so none was compared.", "Its gap is called direct or indirect in the zone of the magnetic cell, which is twice as large as the crystal's primitive cell and folds its bands.", "In our tests on oxides, the gap in r²SCAN with a U missed measured ones by 0.5 eV on average, and was about as often too wide as too narrow.", "r²SCAN+U can choose the wrong magnetic order, or give one to a crystal that really has none."], "values": {"formation_energy_eV_per_atom": -1.511, "energy_above_hull_meV_per_atom": 58, "band_gap_eV": 1.67, "gap_is_direct": false, "least_direct_gap_eV": 1.73, "density_g_per_cm3": 7.38, "volume_Å3_per_atom": 11.86, "magnetic_order": "antiferromagnetic", "kind_of_order_is_decided_in_this_method": true, "net_moment_μB_per_formula_unit": 0.0, "formation_energy_with_spin_orbit_eV_per_atom": -1.459, "band_gap_with_spin_orbit_eV": 1.69, "dimensions_of_bonding": 3, "is_polar": false, "nearest_neighbours_Å": {"Mn–O": 1.9, "Bi–O": 2.1, "In–O": 2.2}, "neighbours": {"Bi": "6 O at 2.10 Å [BiO₆ octahedron, angles 78 to 96°]", "Mn": "6 O at 1.90 Å [MnO₆ octahedron]", "In": "6 O at 2.20 Å [InO₆ octahedron]", "O": "1 Mn at 1.90 Å, 1 Bi at 2.10 Å and 1 In at 2.20 Å"}, "shortest_distances_of_other_pairs_Å": {"Bi–Mn": 3.0, "Bi–In": 3.77, "Mn–In": 3.77}, "lowest_mixture_of_other_formulas": [{"formula": "Bi3Mn3O11", "space_group": "Pn-3", "share_of_atoms": 0.63, "formation_energy_eV_per_atom": -1.637, "structure_is_by_analogy": true}, {"formula": "In2O3", "space_group": "Ia-3", "share_of_atoms": 0.278, "formation_energy_eV_per_atom": -1.94, "structure_is_from": "the Materials Project"}, {"formula": "O2", "share_of_atoms": 0.093}], "energy_above_that_mixture_meV_per_atom": 58}, "structure": {"cell": {"a": 5.2, "c": 9.119}, "sites": [["Bi", "2c", "1/3", "2/3", 0.25], ["Mn", "2d", "2/3", "1/3", 0.25], ["In", "2b", 0, 0, 0], ["O", "12i", 0.0286, 0.3667, 0.6323]], "relaxed_in": "r²SCAN+U (U = 1.7 eV on Mn)", "before_relaxation": {"source": "a calculated one from the Alexandria database", "space_group": "P-31c", "cell": {"a": 5.286, "c": 9.262}, "sites": [["Bi", "2c", "1/3", "2/3", 0.25], ["Mn", "2d", "2/3", "1/3", 0.25], ["In", "2b", 0, 0, 0], ["O", "12i", 0.0292, 0.3674, 0.6313]]}}, "notes_on_the_results": {"notes": ["The formation energy is relative to rhombohedral Bi, Mn's fitted energy, tetragonal In and O₂'s fitted energy.", "Occupations of the d shells' natural orbitals, out of 1 for each spin, with U = 1.7 eV on Mn: Mn, majority 0.99 × 3, 0.48 × 2 and minority 0.33 × 2, 0.13, 0.12 × 2."]}, "run_times": {"relaxation_and_ground_state": ["The learned potential PET-OMat, first guess at the structure, which DFT may not use (18 atoms): 11 s on 4 vCPUs (AMD EPYC).", "r²SCAN+U single point, 6 runs (18 atoms): from 8 s (48 k-points, light settings) to 18 s (100 k-points, spin-polarised, light settings) on 4 vCPUs (AMD EPYC), summing to 86 s.", "r²SCAN+U single point, 7 runs (spin-polarised): from 9 s (36 atoms, 24 k-points, light settings) to 28 s (36 atoms, 96 k-points) on 16 vCPUs (AMD EPYC), summing to 99 s.", "r²SCAN+U relaxation (18 atoms, 48 k-points, spin-polarised, 6 steps): 10 s on 16 vCPUs (AMD EPYC).", "r²SCAN+U single point with band energies, 3 runs (36 atoms, spin-polarised): from 17 s (16 k-points, bands at 12 k-points) to 47 s (96 k-points, bands at 46 k-points) on 16 vCPUs (AMD EPYC), summing to 93 s.", "r²SCAN+U+SOC single point with band energies (36 atoms, 16 k-points, bands at 12 k-points): 4.3 min on 16 vCPUs (AMD EPYC).", "Together these used 2.1 vCPU-hours."]}}